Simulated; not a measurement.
{"formula": "MnPd2Ag", "space_group": "P4/mmm", "property": "magnetic moments under pressure", "method": {"name": "r²SCAN, from cells of slightly less and more volume with the shape and atoms relaxed, at 0 K", "program": "dft", "known_error": "In our tests of r²SCAN on three strongly magnetic metals, the net moment's fall with pressure was within 12% of the measured one in two of them, but three times too small in YFe₂, and in 29 crystals whose d ln m/d ln V was 1 or more, another meta-GGA found no magnetic order in half, and typically differed by a factor of two in the rest."}, "notes": ["The remaining notes are on the crystal's structure and ground state.", "r²SCAN can give a metal moments that are too large, or that the real one lacks, and can choose the wrong order."], "structure": {"cell": {"a": 4.087, "c": 3.702}, "sites": [["Mn", "1a", 0, 0, 0], ["Pd", "2e", 0, 0.5, 0.5], ["Ag", "1c", 0.5, 0.5, 0]], "relaxed_in": "r²SCAN", "starting_structure": "a calculated one from the Alexandria database"}, "values": {"log_moment_slope_with_log_volume": 0.17, "hydrostatic_bulk_modulus_GPa": 139}, "ground_state": {"method": "r²SCAN", "program": "dft", "energy_above_hull_meV_per_atom": 35, "magnetic_order": "ferromagnetic"}, "notes_on_the_results": {"notes": ["With 2% less and more volume (steps of 0.02 in ln V), and the shape and atoms relaxed, in the same magnetic order, the pressure changes by +2.92 and −2.63 GPa, which is a bulk modulus of 139 GPa. Each 1% of volume changes a by 0.42% and c by 0.17%.", "The integral of the spin density's size, which is 1.22 μB per atom, changes by −0.33% when squeezed and by +0.34% when stretched, so d ln m/d ln V is 0.17. The net moment changes by −0.022 and +0.024 μB per formula unit."]}, "run_times": {"this_property": ["r²SCAN relaxation in a fixed cell, 5 runs (4 atoms, 3,328 k-points, spin-polarised, 1 step): 9 to 14 s each on 16 vCPUs (AMD EPYC), summing to 62 s."]}}